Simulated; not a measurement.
{"formula": "K2VSeS2", "space_group": "P-1", "property": "spin–orbit splittings at the band edges", "method": {"name": "r²SCAN with spin–orbit coupling", "program": "dft", "known_error": "In our tests on 11 semiconductors with no atom heavier than tellurium, r²SCAN's split-off energies were typically 5% under the measured ones (in Carrier and Wei, arXiv:cond-mat/0403409), while its gaps are usually too narrow, and its spin splittings have had only one test against measurement (Sakano et al., arXiv:1205.3005)."}, "notes": ["The bands, and so the gap, were made self-consistent with spin–orbit coupling, with no atom moved.", "The crystal has an inversion, which with time reversal keeps every level twofold, so no band's spins are split.", "Coordinates of k are in the reciprocal axes of the conventional cell."], "caution": "The crystal's structure or ground state is in some doubt; see the notes after the results.", "values": {"r²SCAN_gap_without_the_coupling_eV": 0.82, "r²SCAN_gap_with_the_coupling_eV": 0.82, "valence_top_at": "near k = (0.52, 0.21, 0.58)", "conduction_bottom_at": "Γ", "valence_spin_splitting_meV": 0, "valence_spin_splitting_coefficient_α_eV_Å": 0, "conduction_spin_splitting_meV": 0, "conduction_spin_splitting_coefficient_α_eV_Å": 0}, "structure": {"cell": {"a": 6.761, "b": 7.198, "c": 8.293, "alpha": 74.04, "beta": 67.88, "gamma": 64.71}, "sites": [["K", "2i", 0.0823, 0.1987, 0.1417], ["K", "2i", 0.311, 0.5818, 0.3238], ["V", "2i", 0.3815, 0.0524, 0.6664], ["Se", "2i", 0.39, 0.8109, 0.9099], ["S", "2i", 0.1789, 0.365, 0.7239], ["S", "2i", 0.2632, 0.9674, 0.4897]], "relaxed_in": "r²SCAN+rVV10", "starting_structure": "a guess, made by putting other elements into another crystal's structure, and relaxing or resizing it with learned potentials"}, "ground_state": {"method": "r²SCAN+rVV10", "program": "dft", "energy_above_hull_meV_per_atom": 5, "magnetic_order": "none"}, "notes_on_the_results": {"notes": ["Without the coupling, neither edge is a threefold level that lies clear of the other bands, so no split-off energy is given.", "The remaining notes are on the crystal's structure and ground state.", "At its size, the gap in r²SCAN+rVV10 is typically 20 to 40% too narrow, by our tests, and can be under half the real one."]}, "run_times": {"this_property": ["r²SCAN single point (12 atoms, 36 k-points): 12 s on 4 vCPUs (AMD EPYC).", "r²SCAN single point (12 atoms, 120 k-points): 11 s on 16 vCPUs (AMD EPYC).", "r²SCAN single point with band energies, 3 runs (12 atoms, 80 k-points): from 10 s (bands at 38 k-points) to 12 s (bands at 203 k-points) on 16 vCPUs (AMD EPYC), summing to 32 s.", "r²SCAN+SOC single point with band energies (12 atoms, 48 k-points, with a search for the band edges over many further k-points): 46 s on 16 vCPUs (AMD EPYC).", "Together these used 25 vCPU-minutes."]}}